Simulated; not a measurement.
{"formula": "Na14Mg2Te9", "space_group": "P-3", "property": "point defect", "of": {"defect": "Na vacancy", "site": ["Na", "2c", 0, 0, 0.251]}, "method": {"name": "r²SCAN+rVV10 supercell at one k-point, searched from several starting structures in PBEsol, corrected for its size, and set against HSE06's band edges", "program": "VASP 6.6.1, with our DFT code for the band edges and the permittivity, and pydefect 0.10.1 for the correction", "known_error": "This sort of defect wasn't checked systematically, but donors' levels deeper than 0.1 eV were 0.4 eV from measured ones on average, and anion vacancies' 0.6 eV, and localised holes were up to 0.8 eV too deep; formation energies were 0.5 eV off for Schottky and Frenkel pairs, nearly all in halides, and a like calculation of neutral oxygen vacancies was 0.8 eV off."}, "notes": ["Charges from +1 to −1 were calculated, in a supercell of 75 atoms whose images lie 15.1 Å apart. There, at one mean-value k-point, away from Γ, VASP relaxed 13 defect structures with PBEsol, and then, with r²SCAN+rVV10, the best at each charge that the defect held. A relaxation stops, often at its first step in the second functional, once it is predicted to gain under 4 meV more in the first or 8 meV in the second, and that gain is counted. One that runs out of steps may have up to 50 meV left. The size correction (after Kumagai and Oba) uses a static permittivity of 6.5 to 6.7 by axis. Of three sites it is on the one that is lowest at a charge of −1, by 0.12 and 0.13 eV in PBEsol. Its other charges were started only there, and on another site its levels may differ.", "The remaining notes are on the crystal's structure and ground state.", "The gap in r²SCAN+rVV10 is typically 20 to 30% too narrow, by our tests.", "With spin–orbit coupling a gap in r²SCAN+rVV10 is usually too narrow, so it needn't be nearer the real one than the gap without."], "caution": "Some of these results are doubtful; see the notes after them.", "values": {"host_band_gap_eV": 3.03, "stable_charges": [0, -1], "further_charges_may_be_stable": true, "transition_levels": [{"charges": "0/-1", "above_valence_band_eV": 0.95, "below_conduction_band_eV": 2.08, "kind": "hole localised at the defect"}], "formation_energy_with_fermi_level_at_valence_band_top_eV": {"0": 1.0, "-1": 1.95}, "formation_energy_with_fermi_level_in_mid_gap_eV": 0.44, "growth_for_these_energies": {"favours_the_defect": "most", "chemical_potentials_from_elements_at_0_K_eV": {"Na": -1.61}, "in_equilibrium_with": ["the phases into which the crystal would decompose, in its place", "solid Na₂Te from the Materials Project", "solid NaTe₃ from the Materials Project"]}, "opposite_growth": {"chemical_potentials_from_elements_at_0_K_eV": {"Na": -0.59}, "in_equilibrium_with": ["the phases into which the crystal would decompose, in its place", "elemental Mg", "solid Na₂Te from the Materials Project", "solid Na₆MgTe₄ (structure by analogy)"], "adds_to_formation_energy_eV": 1.02}, "unpaired_electrons": {"0": 1, "-1": 0}, "capture_of_a_carrier": {"charge_before": 0, "captures": "electron", "zero_phonon_line_eV": 2.08, "relaxation_energy_eV": 0.51, "mean_phonon_energy_meV": 20, "huang_rhys_factor": 25.6, "classical_barrier_to_nonradiative_capture_eV": 1.2, "emission_peak_if_radiative_eV": 1.57, "emission_width_at_300_K_eV": 0.39}}, "structure": {"cell": {"a": 8.786, "c": 12.303}, "sites": [["Na", "2c", 0, 0, 0.251], ["Na", "6g", 0.0241, 0.3498, 0.0891], ["Na", "6g", 0.0538, 0.682, 0.4078], ["Mg", "2d", "1/3", "2/3", 0.7422], ["Te", "1a", 0, 0, 0], ["Te", "2d", "1/3", "2/3", 0.9715], ["Te", "6g", 0.0465, 0.6938, 0.6629]], "relaxed_in": "r²SCAN+rVV10", "starting_structure": "a calculated one from the Alexandria database"}, "ground_state": {"method": "r²SCAN+rVV10", "program": "our DFT code", "energy_above_hull_meV_per_atom": 7, "magnetic_order": "none"}, "notes_on_the_results": {"notes": ["Aligned by the mean electrostatic potential, HSE06's valence-band top lies 0.27 eV below r²SCAN+rVV10's, and its conduction-band bottom 0.04 eV above r²SCAN+rVV10's, whose gap is 2.72 eV with the supercell's settings. These values leave out spin–orbit coupling, which narrows the ground state's gap by 0.23 eV. Unless it is said below, a deep level stays put while those edges move, so its depth changes by that edge's shift.", "At the level (0/−1) the hole is localised on a single Te (one with 7 Na neighbours). Its energy is taken from the orbital that it empties, in the distorted cell with that orbital filled, since r²SCAN would spread it out, and moves with the valence-band top from r²SCAN to HSE06. It isn't known whether the defect can turn positive, since no starting structure put a second hole into the first one's distortion.", "At a charge of −1, its 4 nearest Te (at first 3.10 Å away) move about 0.1 Å outwards, and its 6 nearest Na (at first 3.58 to 3.62 Å away) move about 0.2 Å inwards. At a charge of 0 the defect has the localised hole. 80% of its orbital is on one Te. The Te's 7 bonds to Na, of 3.02 to 3.11 Å, lengthen by between 0.16 and 0.27 Å.", "These energies put the crystal 7 meV per atom above its competing phases of other formulas, which is within the functional's error, so it is taken as level with them, which narrows the chemical potentials' range or fixes them.", "At a charge of 0 the defect can capture an electron from the conduction-band bottom, which frees 2.08 eV. The atoms then move, by 3.0 amu^½ Å in mass-weighted distance, and give 0.51 eV to phonons, so the emission peaks at 1.57 eV. Of that relaxation, 0.15 eV is the correction for the cell's size, mostly for the ions' polarisation beyond it. The motion and its forces are only those within the cell. By the forces that set off that motion, the phonons' mean energy is 20 meV, and so the Huang–Rhys factor is 26. That makes the band 0.24 eV wide at half its height in the cold, and 0.39 eV at 300 K. The two states' parabolas cross 1.2 eV up, which is the classical barrier to capture without light. Any error in HSE06's gap passes into these energies. Stiff modes rule the phonons' mean energy, so the Huang–Rhys factor is a lower bound. In our tests in GaN, this method's emission peaks were 0.15 to 0.9 eV too low.", "With the Fermi level at the valence-band top, Mg on Na's site and a distant vacancy of Mg together cost 0.7 eV less, so there this vacancy may turn into such a pair. By this method a hole also traps itself in the perfect crystal, by 0.22 eV, so no more than the rest of its depth binds it to the defect.", "With the Fermi level less than 1.08 eV below the conduction-band bottom its energy is below zero, so it would form until it had pushed the Fermi level back.", "HSE06 often makes so wide a gap too narrow, by a few tenths of an eV or, in the widest, by over 2 eV, so levels may lie further from one edge or both than is given, and one just inside the true gap may be missed. The edges' error also passes into the formation energies of charged states, and of those with a shallow or localised carrier.", "The remaining notes are on the crystal's structure and ground state.", "The ground state's band edges weren't searched for again with spin–orbit coupling, so its gap with that may be too wide."]}, "run_times": {"this_property": ["Our DFT code, r²SCAN single point (25 atoms, 18 k-points): 22 s on 4 vCPUs (Intel Xeon).", "Our DFT code, r²SCAN single point (25 atoms, 48 k-points): 14 s on 16 vCPUs (Intel Xeon).", "Our DFT code, r²SCAN single point with band energies, 3 runs (25 atoms): from 15 s (24 k-points, bands at 4 k-points) to 28 s (18 k-points, bands at 37 k-points) on 16 vCPUs (Intel Xeon), summing to 67 s.", "Our DFT code, HSE06 single point with band energies (25 atoms, 18 k-points, bands at 2 k-points): 3.5 min on 32 vCPUs (Intel Xeon).", "Our DFT code, r²SCAN DFPT Γ-point phonons, permittivity and Born charges with their ground state (25 atoms, 18 k-points, further k-points of its own for the field's response): 3.1 min on 16 vCPUs (Intel Xeon).", "pydefect, finite-size charge corrections, 18 runs: 1 to 3 s each on 4 vCPUs, summing to 41 s.", "Its runs, timed or not, include those on the perfect crystal, and any on an element, but not those behind its hull of competing phases."]}}